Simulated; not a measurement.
{"material": "amorphous SiO₂/largely crystalline HfO₂ with an oxide layer of 75% Dy and 25% Sm", "family": "dipole layers between amorphous silica and largely crystalline hafnia", "design": {"dopant": "Dy", "codopant": "Sm", "share": 25}, "added_cations_1e14_per_cm2": {"Dy": 5.44, "Sm": 1.81}, "method": "Learned potentials made this structure. NEP89 quenched the two films, and PET-MAD relaxed them, and then, with every mass set to 25 u, melted the middle of the stack at 5000 K, held it at 3200 K for 4.5 ps, cooled it to 1400 K in 9 ps and then to 100 K, and relaxed it. r²SCAN in our DFT code at 500 eV (PAW, Γ point, dipole correction) then relaxed it for up to 12 steps, towards 0.12 eV/Å. Atoms tagged 0 stayed where the potentials put them, and those tagged 2 moved as one body. The undoped stacks' and crystalline oxides' values were calculated beforehand in our DFT code, with the same PAW files. A threshold shift is the vacuum step of a blank, which is the same stack with a layer of HfO₂, less this stack's. The learned potential is poor for open 4f shells, so it melted Y in place of Dy, and only the DFT relaxation tells the two apart. There Dy is trivalent, with its 4f electrons held in the core, so their levels are left out of the gap. The learned potential is poor for open 4f shells, so it melted Y in place of Sm, and only the DFT relaxation tells the two apart. There Sm is trivalent, with its 4f electrons held in the core, so their levels are left out of the gap.", "check_against_measurements": "This method missed its check: for six elements, differences between mean shifts were 0.32 V off, where 0.25 was allowed and predicting no change gives 0.44. That supports a large change's direction, and not its size. The other quantities are unchecked. Measured with Dy alone, in other stacks: about −0.25 V from a 1 nm cap, of which an unknown share reached the interface (Van Elshocht et al., Journal of Vacuum Science and Technology B 27, 209, 2009). No measured shift was compared for Sm.", "limits": "There is no silicon channel, gate metal or fixed charge, and the layer was put at the interface by hand. The potentials have no explicit long-range electrostatics. PET-MAD's energies favour large dipoles more than r²SCAN's do, so it probably exaggerates differences between layers. The slab's free faces can set its gap. The melt's height is fixed by an assumed volume for each oxide, which the added thickness mostly repeats.", "note": "This is one small glass. Its step scatters from glass to glass by 0.6 to 1.2 V, depending on the layer, so only the mean of many is a prediction. A state's shares are as our DFT code divides it among the atoms, and another division would give other shares.", "caution": "Some of these results are doubtful; see the notes after them.", "zero_of_the_shifts": "The blank only adds HfO₂ to HfO₂, which should shift nothing, yet its vacuum step lies 0.26 ± 0.05 V from that of the stack with no layer, for an unknown cause. So the zero of these shifts is unsure by about that much, and those from the blank were mostly more negative than the measured ones.", "threshold_shift_of_all_cells_V": {"mean": -0.396, "standard_error": 0.062, "cells": 128, "mean_from_the_stack_with_no_layer": -0.131}, "r2SCAN": {"vacuum_step_hafnia_less_silica_eV": -2.788, "slab_gap_eV": 3.369, "highest_filled_state_shares": {"Si": 0.04, "O": 0.95, "Hf": 0.0, "Sm": 0.0, "Dy": 0.01}, "lowest_empty_state_shares": {"Si": 0.0, "O": 0.4, "Hf": 0.6, "Sm": 0.0, "Dy": 0.0}, "threshold_shift_V": 1.095, "largest_force_left_eV_per_angstrom": 0.097, "dopants": {"Dy": {"effective_coordination_number": 5.03, "oxygen_bond_angstrom": 2.243, "share_of_its_oxygens_on_Si": 0.54, "share_of_its_oxygens_on_Hf": 0.54}, "Sm": {"effective_coordination_number": 3.69, "oxygen_bond_angstrom": 2.237, "share_of_its_oxygens_on_Si": 0.5, "share_of_its_oxygens_on_Hf": 0.5}}, "Si_O_Si_bridges": 40, "oxygens_on_one_Si": 16, "O_O_bonds": 0}, "structure_from_the_learned_potentials": {"cell_angstrom": [10.5, 10.5, 29.0], "elements": "Si O O O O O Si O O O O O Si Si O Si O O O Si O O O Si O Si Si Si O O Si Si O Si Si Si O O O Si Si O Si O O Si O O O O O Si O Si O O O O Si O Si O Si O O O O O O O O O O O O O O O Hf Hf O O O O O Hf Hf Hf Hf O O O O O O O Hf O Hf Hf O Hf O Hf Hf O O O O O Hf O O O O O O Hf O O O Hf O O Hf Hf O Hf O O Hf O Hf Hf O Hf O O O O O O Hf Hf O Sm O Dy Dy O O Dy O O O O O Dy O Dy Sm O O Dy", "tags": "11011111001111111000010010000111011000100000100000101010101000101110011111122212122121211121221121222221222111211212211212111112221221221112221111111111111111111111", "positions_angstrom": [[7.704, 2.505, 14.277], [4.824, 1.203, 15.852], [5.498, 1.942, 7.596], [5.376, 7.842, 11.686], [6.803, 10.055, 11.237], [3.663, 6.416, 10.241], [2.32, 6.36, 9.262], [1.204, 1.761, 13.969], [8.62, 5.064, 6.496], [3.021, 6.167, 7.802], [2.47, 1.03, 11.761], [6.404, 5.632, 10.818], [5.672, 9.056, 10.642], [6.432, 0.476, 12.533], [4.397, 5.706, 12.675], [10.074, 4.625, 16.759], [8.387, 7.416, 11.266], [2.45, 4.68, 5.593], [6.457, 4.384, 7.825], [3.416, 8.642, 6.057], [3.221, 0.674, 7.236], [8.266, 5.959, 8.986], [1.993, 8.897, 6.853], [6.089, 3.212, 6.774], [2.838, 3.698, 14.836], [8.752, 9.887, 7.118], [2.376, 6.126, 6.288], [6.188, 8.374, 7.608], [5.011, 3.895, 5.77], [3.863, 1.76, 9.72], [0.385, 5.189, 11.18], [3.904, 0.858, 11.059], [9.232, 0.253, 5.819], [8.025, 6.025, 10.586], [1.608, 2.721, 15.24], [0.744, 7.982, 7.38], [3.233, 3.182, 7.589], [9.786, 8.64, 7.291], [1.248, 7.611, 8.939], [7.53, 5.58, 7.612], [8.826, 3.444, 6.398], [0.48, 1.343, 7.436], [0.002, 1.269, 5.877], [3.533, 9.895, 5.027], [1.292, 5.21, 9.8], [3.462, 3.5, 5.99], [7.404, 2.807, 5.926], [4.726, 8.61, 6.99], [8.807, 0.345, 8.438], [3.287, 2.171, 5.083], [5.756, 5.659, 16.006], [3.953, 1.818, 8.138], [7.676, 1.552, 15.679], [2.821, 0.724, 5.63], [0.925, 3.996, 12.132], [9.991, 2.781, 5.47], [5.067, 1.284, 12.115], [9.069, 2.975, 7.94], [4.965, 6.297, 11.282], [6.768, 6.92, 7.19], [9.789, 1.638, 8.497], [0.836, 6.633, 6.45], [1.591, 0.436, 13.001], [7.237, 9.408, 6.944], [4.256, 9.858, 10.534], [10.135, 1.908, 10.023], [9.067, 3.206, 13.91], [3.229, 7.18, 5.376], [1.272, 0.677, 5.116], [9.244, 4.955, 11.076], [7.65, 1.497, 12.868], [6.123, 8.495, 9.212], [0.899, 5.624, 19.969], [8.88, 5.318, 20.344], [1.403, 3.364, 19.023], [10.071, 5.392, 23.924], [2.014, 5.397, 23.963], [7.582, 3.649, 22.155], [2.629, 1.89, 18.45], [0.866, 0.142, 23.544], [9.02, 10.489, 18.277], [10.108, 3.641, 21.966], [2.015, 8.891, 23.963], [3.674, 8.948, 20.307], [4.815, 5.403, 23.905], [10.121, 10.489, 19.874], [3.446, 8.896, 22.429], [10.16, 3.797, 19.901], [2.362, 5.287, 18.646], [3.702, 0.069, 18.216], [4.817, 1.903, 23.907], [1.369, 0.516, 19.164], [10.108, 7.143, 21.967], [4.856, 7.148, 21.946], [3.77, 3.729, 18.094], [6.16, 8.962, 20.009], [8.699, 5.399, 22.451], [0.732, 8.602, 19.7], [8.698, 1.899, 22.451], [0.866, 7.144, 23.546], [7.584, 7.151, 22.156], [6.107, 0.151, 23.538], [4.815, 8.9, 23.903], [2.355, 9.019, 18.664], [0.867, 3.643, 23.546], [2.328, 0.143, 22.145], [4.856, 3.646, 21.95], [9.398, 3.687, 17.975], [8.814, 7.225, 18.257], [3.692, 5.31, 20.265], [6.108, 3.65, 23.538], [9.262, 1.938, 20.182], [6.147, 7.427, 18.056], [7.255, 5.401, 23.968], [3.746, 1.921, 20.194], [2.33, 3.646, 22.148], [10.071, 8.899, 23.923], [7.565, 8.913, 18.447], [6.395, 0.101, 17.983], [2.017, 1.892, 23.963], [2.99, 6.789, 14.822], [6.108, 7.151, 23.535], [6.155, 5.464, 19.551], [9.932, 7.878, 14.277], [4.976, 7.203, 19.742], [7.034, 5.662, 17.478], [6.364, 3.366, 14.302], [3.447, 1.896, 22.431], [7.258, 1.902, 23.973], [7.58, 0.152, 22.157], [5.202, 3.696, 19.67], [7.255, 8.902, 23.969], [3.446, 5.398, 22.431], [5.148, 0.21, 19.751], [2.327, 7.146, 22.144], [8.698, 8.902, 22.449], [8.817, 8.86, 20.334], [1.491, 9.012, 16.881], [7.852, 8.952, 16.392], [4.855, 0.149, 21.95], [10.075, 1.893, 23.919], [10.106, 0.139, 21.964], [9.933, 7.05, 19.905], [6.356, 10.313, 15.792], [6.287, 1.962, 19.794], [10.026, 8.324, 12.305], [2.389, 9.829, 13.792], [7.816, 1.919, 18.042], [3.128, 10.172, 15.748], [0.733, 5.675, 17.294], [0.832, 6.557, 11.971], [4.965, 7.154, 14.594], [4.873, 8.939, 15.845], [0.135, 0.044, 12.422], [6.264, 10.01, 13.801], [6.435, 3.682, 17.742], [8.802, 5.514, 16.285], [9.92, 2.31, 12.119], [3.268, 7.134, 18.459], [4.942, 3.416, 15.805], [9.976, 7.907, 16.259], [0.368, 3.626, 15.76], [2.088, 1.739, 16.461], [2.334, 5.436, 13.41]]}, "structure_after_r2SCAN": {"cell_angstrom": [10.5, 10.5, 29.0], "elements": "Si O O O O O Si O O O O O Si Si O Si O O O Si O O O Si O Si Si Si O O Si Si O Si Si Si O O O Si Si O Si O O Si O O O O O Si O Si O O O O Si O Si O Si O O O O O O O O O O O O O O O Hf Hf O O O O O Hf Hf Hf Hf O O O O O O O Hf O Hf Hf O Hf O Hf Hf O O O O O Hf O O O O O O Hf O O O Hf O O Hf Hf O Hf O O Hf O Hf Hf O Hf O O O O O O Hf Hf O Sm O Dy Dy O O Dy O O O O O Dy O Dy Sm O O Dy", "tags": "11011111001111111000010010000111011000100000100000101010101000101110011111122212122121211121221121222221222111211212211212111112221221221112221111111111111111111111", "positions_angstrom": [[7.658, 2.409, 14.285], [4.725, 1.067, 15.812], [5.498, 1.942, 7.596], [5.349, 7.766, 11.665], [6.782, 10.003, 11.208], [3.608, 6.348, 10.258], [2.285, 6.321, 9.244], [1.119, 1.724, 13.912], [8.62, 5.064, 6.496], [3.021, 6.167, 7.802], [2.473, 1.028, 11.75], [6.37, 5.547, 10.77], [5.639, 9.0, 10.642], [6.423, 0.44, 12.488], [4.404, 5.608, 12.639], [9.934, 4.503, 16.716], [8.302, 7.356, 11.232], [2.45, 4.68, 5.593], [6.457, 4.384, 7.825], [3.416, 8.642, 6.057], [3.221, 0.674, 7.236], [8.282, 5.933, 8.98], [1.993, 8.897, 6.853], [6.089, 3.212, 6.774], [2.775, 3.601, 14.799], [8.752, 9.887, 7.118], [2.376, 6.126, 6.288], [6.188, 8.374, 7.608], [5.011, 3.895, 5.77], [3.887, 1.74, 9.721], [0.356, 5.102, 11.117], [3.901, 0.834, 11.05], [9.232, 0.253, 5.819], [7.989, 5.953, 10.564], [1.538, 2.635, 15.199], [0.744, 7.982, 7.38], [3.233, 3.182, 7.589], [9.786, 8.64, 7.291], [1.229, 7.589, 8.947], [7.53, 5.58, 7.612], [8.826, 3.444, 6.398], [0.48, 1.343, 7.436], [0.002, 1.269, 5.877], [3.533, 9.895, 5.027], [1.25, 5.151, 9.733], [3.462, 3.5, 5.99], [7.404, 2.807, 5.926], [4.726, 8.61, 6.99], [8.807, 0.345, 8.438], [3.287, 2.171, 5.083], [5.656, 5.491, 15.988], [3.953, 1.818, 8.138], [7.606, 1.423, 15.666], [2.821, 0.724, 5.63], [0.886, 3.908, 12.072], [9.991, 2.781, 5.47], [5.073, 1.27, 12.091], [9.069, 2.975, 7.94], [4.945, 6.224, 11.246], [6.768, 6.92, 7.19], [9.789, 1.638, 8.497], [0.836, 6.633, 6.45], [1.516, 0.431, 12.918], [7.237, 9.408, 6.944], [4.227, 9.813, 10.574], [10.144, 1.92, 10.016], [9.013, 3.145, 13.977], [3.229, 7.18, 5.376], [1.272, 0.677, 5.116], [9.207, 4.887, 11.067], [7.644, 1.444, 12.845], [6.087, 8.454, 9.211], [0.756, 5.43, 19.94], [8.735, 5.136, 20.28], [1.25, 3.185, 18.935], [9.93, 5.216, 23.849], [1.873, 5.221, 23.889], [7.441, 3.473, 22.081], [2.494, 1.721, 18.371], [0.725, -0.034, 23.469], [8.891, 10.299, 18.196], [9.967, 3.465, 21.892], [1.874, 8.715, 23.889], [3.516, 8.783, 20.238], [4.675, 5.227, 23.83], [9.984, 10.304, 19.786], [3.305, 8.72, 22.354], [10.022, 3.624, 19.83], [2.212, 5.111, 18.598], [3.581, -0.091, 18.137], [4.676, 1.727, 23.832], [1.238, 0.339, 19.092], [9.967, 6.967, 21.893], [4.716, 6.972, 21.872], [3.626, 3.568, 18.03], [6.004, 8.792, 19.962], [8.558, 5.223, 22.377], [0.552, 8.409, 19.511], [8.558, 1.723, 22.376], [0.725, 6.968, 23.471], [7.443, 6.975, 22.081], [5.966, -0.025, 23.464], [4.675, 8.725, 23.828], [2.226, 8.864, 18.568], [0.727, 3.467, 23.471], [2.187, -0.033, 22.071], [4.715, 3.47, 21.876], [9.237, 3.564, 17.918], [8.585, 6.999, 18.229], [3.541, 5.133, 20.201], [5.968, 3.474, 23.464], [9.117, 1.757, 20.098], [5.967, 7.265, 17.995], [7.115, 5.225, 23.893], [3.602, 1.754, 20.124], [2.19, 3.47, 22.074], [9.93, 8.724, 23.848], [7.4, 8.736, 18.391], [6.262, -0.052, 17.947], [1.877, 1.717, 23.888], [2.949, 6.646, 14.757], [5.968, 6.975, 23.461], [6.005, 5.31, 19.516], [9.782, 7.826, 14.156], [4.816, 7.038, 19.669], [6.923, 5.505, 17.457], [6.292, 3.226, 14.296], [3.306, 1.72, 22.357], [7.118, 1.726, 23.899], [7.439, -0.023, 22.082], [5.063, 3.531, 19.599], [7.115, 8.726, 23.894], [3.306, 5.222, 22.356], [5.005, 0.046, 19.679], [2.187, 6.97, 22.069], [8.557, 8.726, 22.375], [8.675, 8.681, 20.266], [1.445, 8.894, 16.773], [7.686, 8.786, 16.35], [4.714, -0.027, 21.875], [9.935, 1.717, 23.845], [9.966, -0.036, 21.89], [9.785, 6.862, 19.823], [6.258, 10.191, 15.725], [6.146, 1.795, 19.753], [10.035, 8.315, 12.147], [2.233, 9.757, 13.694], [7.68, 1.752, 18.012], [3.028, 10.035, 15.64], [0.547, 5.585, 17.306], [0.838, 6.452, 11.919], [4.932, 6.982, 14.548], [4.785, 8.816, 15.705], [0.067, 0.098, 12.305], [6.241, 9.973, 13.748], [6.298, 3.52, 17.727], [8.668, 5.368, 16.205], [9.843, 2.301, 12.094], [3.107, 6.958, 18.404], [4.846, 3.274, 15.78], [9.874, 7.802, 16.186], [0.327, 3.529, 15.784], [2.008, 1.598, 16.38], [2.336, 5.308, 13.305]]}, "notes_on_the_results": {"known_limit": "Where our DFT code holds a lanthanide's 4f shell in the core, it uses pslibrary's PAW files with an added f projector. That projector was set by agreement with VASP, so a repeat in VASP isn't wholly independent. "}, "run_times": ["melt and quench of 2 cells with the learned potential PET-MAD, 64 runs (164 atoms): 2,102 to 5,793 s each on 4 vCPUs (AMD EPYC, Intel Xeon).", "r²SCAN relaxation in our DFT code, 128 runs (164 atoms): 162 to 1,256 s each on 16 vCPUs (AMD EPYC, Intel Xeon).", "HSE06 single point in our DFT code, 4 runs (164 atoms): 432 to 1,277 s each on 16 vCPUs (AMD EPYC, Intel Xeon)."]}